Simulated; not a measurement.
{"formula": "RbV5Se8", "space_group": "C2/m", "property": "magnetic moments under pressure", "method": {"name": "r²SCAN, from cells of slightly less and more volume with the shape and atoms relaxed, at 0 K", "program": "dft", "known_error": "In our tests of r²SCAN on three strongly magnetic metals, the net moment's fall with pressure was within 12% of the measured one in two of them, but three times too small in YFe₂, and in 29 crystals whose d ln m/d ln V was 1 or more, another meta-GGA found no magnetic order in half, and typically differed by a factor of two in the rest."}, "notes": ["r²SCAN can give V, Cr or Mn moments that are too large, or that the real metal lacks, and may then make it far too soft. In one test, on ten metals in which a third or more of the atoms were of those elements and had at least 1 μB, three bulk moduli were 24 to 43% below the measured ones, and the rest within 18%.", "The remaining notes are on the crystal's structure and ground state.", "r²SCAN can give a metal moments that are too large, or that the real one lacks, and can choose the wrong order.", "r²SCAN's large moments on V made several metals' volumes over 5% too large in our tests."], "caution": "The crystal's structure or ground state is in some doubt; see the notes after the results.", "structure": {"cell": {"a": 18.589, "b": 3.678, "c": 9.174, "beta": 103.58}, "sites": [["Rb", "2a", 0, 0, 0], ["V", "2d", 0, 0.5, 0.5], ["V", "4i", 0.1517, 0, 0.493], ["V", "4i", 0.206, 0, 0.8373], ["Se", "4i", 0.071, 0, 0.6689], ["Se", "4i", 0.261, 0, 0.3477], ["Se", "4i", 0.3338, 0, 0.0087], ["Se", "4i", 0.4114, 0, 0.6731]], "relaxed_in": "r²SCAN", "starting_structure": "a calculated one from the Materials Project"}, "values": {"log_moment_slope_with_log_volume": 0.26, "hydrostatic_bulk_modulus_GPa": 52.3}, "ground_state": {"method": "r²SCAN", "program": "dft", "energy_above_hull_meV_per_atom": 0, "magnetic_order": "ferromagnetic"}, "notes_on_the_results": {"notes": ["With 2% less and more volume (steps of 0.02 in ln V), and the shape and atoms relaxed, in the same magnetic order, the pressure changes by +1.10 and −0.99 GPa, which is a bulk modulus of 52.3 GPa. Each 1% of volume changes a by 0.31%, b by 0.28% and c by 0.44%, and the angles too.", "The integral of the spin density's size, which is 0.88 μB per atom, changes by −0.53% when squeezed and by +0.53% when stretched, so d ln m/d ln V is 0.26. The net moment doesn't change.", "The remaining notes are on the crystal's structure and ground state.", "The ground state's bands, in r²SCAN, touch or overlap only slightly, and that functional can close a real gap."]}, "run_times": {"this_property": ["r²SCAN relaxation in a fixed cell, 7 runs (14 atoms, 360 k-points, spin-polarised): from 70 s (2 steps) to 3.1 min (5 steps) on 16 vCPUs (AMD EPYC), summing to 14 min."]}}